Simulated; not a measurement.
{"formula": "Ga8BiAs7", "space_group": "F-43m", "property": "core-level shift in X-ray photoemission", "of": {"line": "Ga 2p", "reference": "gallium, in space group 64"}, "method": {"name": "r²SCAN without spin–orbit coupling, with a core electron taken out of one atom in a supercell of 64 atoms, and the valence electrons relaxed (ΔSCF). Our own script subtracts the reference crystal's result", "program": "VASP 6.6.1, with our DFT code and pydefect 0.10.1 for a charged supercell's images", "known_error": "In our tests on 31 lines of mostly covalent crystals with a gap and no oxygen or halogen, it missed the measured shifts by 0.3 eV on average, usually too high, and by about 0.9 in diamond, AlN and ZnS, while in ionic oxides most shifts were about 1 eV too high."}, "notes": ["The hole leaves the supercell charged. The screening part includes a correction of +0.13 eV for its periodic images, with the electrons' permittivity of 14.0 that our DFT code gives in r²SCAN.", "Counted from the valence band's top, as the known error's measurements of such crystals are too, a shift tells as much of that top as of the atom's charge. Counted from the Fermi level, as most spectra are, the line would lie higher by up to that top's real distance from the conduction band. The top is r²SCAN's, whose error differs between kinds of state, so a small shift between two crystals with unlike tops may be the functional's.", "If the valence band's top is mainly of the p states of Bi, spin–orbit coupling would raise it, and the shift with it, by tenths of an eV.", "The sites of Ga are numbered as the structure lists them, and a value without a site is the mean over its atoms.", "A positive shift is a higher binding energy than the reference's. The initial-state part is from the level's depth in the ground state, and the screening part is positive where the hole is screened less well than in the reference. Satellites, vibrations and surfaces are left out.", "The level's depth is from the crystal's own cell, and the screening part from two runs of the supercell with the same settings, with the hole and without. There the hole's atom is a species of its own, and the others may have softer PAW files.", "The reference was calculated at its measured structure.", "The remaining notes are on the crystal's structure and ground state.", "Without spin–orbit coupling, the gap in r²SCAN of a compound of Pb, Bi or Po can be far wider than the real one, as it is in PbTe and Bi₂Te₃.", "With spin–orbit coupling a gap in r²SCAN is usually too narrow, so it needn't be nearer the real one than the gap without."], "structure": {"cell": {"a": 11.507}, "sites": [["Ga", "16e", 0.1312, 0.1312, 0.1312], ["Ga", "16e", 0.6246, 0.6246, 0.6246], ["Bi", "4a", 0, 0, 0], ["As", "4b", 0.5, 0.5, 0.5], ["As", "24g", 0.0001, 0.25, 0.25]], "relaxed_in": "r²SCAN", "starting_structure": "an ordered model of a disordered alloy, made by putting other elements into a structure from the Materials Project or the Crystallography Open Database and relaxing it with the learned potential PET-OMat"}, "values": {"binding_energy_from_the_valence_band_top_eV": 1116.88, "binding_energy_shift_eV": 0.48, "initial_state_part_eV": -0.03, "screening_part_eV": 0.52, "binding_energy_from_the_valence_band_top_by_site_eV": {"Ga1": 1116.73, "Ga2": 1117.04}, "binding_energy_shift_by_site_eV": {"Ga1": 0.33, "Ga2": 0.64}, "initial_state_part_by_site_eV": {"Ga1": -0.14, "Ga2": 0.08}, "screening_part_by_site_eV": {"Ga1": 0.47, "Ga2": 0.56}, "counted_from": "the valence band's top", "reference_counted_from": "the Fermi level"}, "ground_state": {"method": "r²SCAN", "program": "our DFT code", "energy_above_hull_meV_per_atom": 37, "magnetic_order": "none"}, "notes_on_the_results": {"notes": ["In r²SCAN, whose gaps are usually too narrow, the hole at Ga2 pulls an empty level down to the valence band, and 0.1 electrons fall into it. That makes the energy less sure than usual. If a real hole does so too, its line has satellites, and this is the energy of its best screened part."]}, "run_times": {"this_property": ["Our DFT code, r²SCAN DFPT permittivity and Born charges with their ground state (16 atoms, 5×5×5 k-mesh, 7×7×7 k-mesh for the density and further k-points of its own for the field's response): 82 s on 16 vCPUs (AMD EPYC).", "pydefect, image-charge correction: 1 s on 4 vCPUs (Intel Xeon).", "Its runs, timed or not, include those on its reference."]}}